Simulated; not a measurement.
{"formula": "ScZrAl2", "space_group": "Pmmm", "property": "electric field gradients and quadrupole couplings", "method": {"name": "r²SCAN", "program": "dft", "known_error": "In our tests on 74 crystals, none a known magnet or with a U, 83 quadrupole couplings lay typically 10% from the measured ones, but small ones can be far off, and in four salts with nearly degenerate d orbitals Fe's Mössbauer splittings were mostly 1.6 to 3 times too large."}, "notes": ["The gradients are for atoms at rest. Vzz is the tensor's principal value of largest size. A coupling is the size of eQVzz/h, for the isotope's tabulated quadrupole moment Q (Stone, IAEA, INDC(NDS)-0833, 2021).", "The gradients are those of the magnetic state, whose order, uneven filling of the orbitals or slight distortion can give a site a gradient or an asymmetry that the structure's symmetry forbids. Where it makes a site's atoms differ, the largest is given. An NQR line leaves out the hyperfine field of that order, which would split it."], "caution": "Some of these results are doubtful; see the notes after them.", "values": {"sites": {"Sc": {"Vzz_1e21_V_per_m2": -1.55, "asymmetry": 0.37, "isotope": "45Sc", "quadrupole_coupling_size_MHz": 8.24, "highest_NQR_line_MHz": 1.74}, "Zr": {"Vzz_1e21_V_per_m2": -3.91, "asymmetry": 0.35, "isotope": "91Zr", "quadrupole_coupling_size_MHz": 16.6, "highest_NQR_line_MHz": 4.88}, "Al": {"Vzz_1e21_V_per_m2": -2.46, "asymmetry": 0.01, "Vzz_axis": "along b", "isotope": "27Al", "quadrupole_coupling_size_MHz": 8.71, "highest_NQR_line_MHz": 2.61}}}, "structure": {"cell": {"a": 3.039, "b": 4.16, "c": 6.102}, "sites": [["Sc", "1a", 0, 0, 0], ["Zr", "1c", 0, 0, 0.5], ["Al", "2t", 0.5, 0.5, 0.2517]], "relaxed_in": "r²SCAN", "starting_structure": "a calculated one from the Alexandria database"}, "ground_state": {"method": "r²SCAN", "program": "dft", "energy_above_hull_meV_per_atom": 43, "magnetic_order": "antiferromagnetic", "kind_of_order_is_decided_in_this_method": false}, "notes_on_the_results": {"notes": ["By Löwdin's projections, Al's p orbital along the axis of Vzz holds 0.95 electrons, and the two across it 0.75 each on average. These counts move charge from anions to cations, so they compare only between sites with like neighbours, and to about 0.03 electron. In our tests an imbalance of under 0.2 electron followed the gradient poorly.", "At Sc and Zr, a coarser mesh of k-points may change the gradient by up to a quarter, or by 0.04 × 10²¹ V/m² where it is small.", "The remaining notes are on the crystal's structure and ground state.", "The magnetic order is undecided, since the lowest states are too close to rank with confidence. DFT often gives a metal weak moments that the real one lacks, so this one's may not be real."]}, "run_times": {"this_property": ["r²SCAN single point with electric field gradients, 2 runs (8 atoms, spin-polarised): 39 s (1,248 k-points) and 62 s (2,520 k-points) on 16 vCPUs (AMD EPYC).", "r²SCAN single point (8 atoms, 1,344 k-points, spin-polarised): 42 s on 16 vCPUs (AMD EPYC).", "Together these used 38 vCPU-minutes."]}}